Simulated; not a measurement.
{"formula": "Ti3InN", "space_group": "Pm-3m", "property": "magnetic moments under pressure", "method": {"name": "r²SCAN, from cells of slightly less and more volume with the shape and atoms relaxed, at 0 K", "program": "dft", "known_error": "In our tests of r²SCAN on three strongly magnetic metals, the net moment's fall with pressure was within 12% of the measured one in two of them, but three times too small in YFe₂, and in 29 crystals whose d ln m/d ln V was 1 or more, another meta-GGA found no magnetic order in half, and typically differed by a factor of two in the rest."}, "notes": ["The remaining notes are on the crystal's structure and ground state.", "A real form can lie above another if it is made at high pressure or temperature. DFT can also misrank two forms, as r²SCAN puts rutile above anatase, and hcp Co above bcc."], "caution": "The crystal's structure or ground state is in some doubt; see the notes after the results.", "values": {"log_moment_slope_with_log_volume": 4.19, "hydrostatic_bulk_modulus_GPa": 153}, "structure": {"cell": {"a": 4.194}, "sites": [["Ti", "3c", 0, 0.5, 0.5], ["In", "1a", 0, 0, 0], ["N", "1b", 0.5, 0.5, 0.5]], "relaxed_in": "r²SCAN", "starting_structure": "a calculated one from the Materials Project"}, "ground_state": {"method": "r²SCAN", "program": "dft", "energy_above_hull_meV_per_atom": 28, "magnetic_order": "antiferromagnetic"}, "notes_on_the_results": {"notes": ["With 2% less and more volume (steps of 0.02 in ln V), and the shape and atoms relaxed, in the same magnetic order, the pressure changes by +3.19 and −2.92 GPa, which is a bulk modulus of 153 GPa.", "The integral of the spin density's size, which is 0.35 μB per atom, changes by −8.51% when squeezed and by +8.27% when stretched, so d ln m/d ln V is 4.19.", "The remaining notes are on the crystal's structure and ground state.", "The crystal lies 28 meV per atom above another structure of this formula, one from OQMD in space group Cmcm.", "DFT often gives a metal weak moments that the real one lacks, so this one's may not be real.", "In its magnetic order, a distortion strains the crystal by up to 2.8% and shifts atoms by up to 0.02 Å, which is averaged out in the structure that is given."]}, "run_times": {"this_property": ["r²SCAN relaxation in a fixed cell, 7 runs (10 atoms, 576 k-points, spin-polarised): from 29 s (1 step) to 80 s (3 steps) on 16 vCPUs, summing to 6.2 min."]}}